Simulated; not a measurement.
{"formula": "V2Cr2Al", "space_group": "R-3m", "property": "electric field gradients and quadrupole couplings", "method": {"name": "r²SCAN", "program": "dft", "known_error": "In our tests on 74 crystals, none a known magnet or with a U, 83 quadrupole couplings lay typically 10% from the measured ones, but small ones can be far off, and in four salts with nearly degenerate d orbitals Fe's Mössbauer splittings were mostly 1.6 to 3 times too large."}, "notes": ["The gradients are for atoms at rest. Vzz is the tensor's principal value of largest size. A coupling is the size of eQVzz/h, for the isotope's tabulated quadrupole moment Q (Stone, IAEA, INDC(NDS)-0833, 2021).", "The gradients are those of the magnetic state, whose order, uneven filling of the orbitals or slight distortion can give a site a gradient or an asymmetry that the structure's symmetry forbids. Where it makes a site's atoms differ, the largest is given. An NQR line leaves out the hyperfine field of that order, which would split it.", "The remaining notes are on the crystal's structure and ground state.", "r²SCAN puts the magnetic metals Cr, Fe and Co too low in energy beside many of their compounds, so one that has been made can seem unstable, most of all where that element is among its competing phases.", "r²SCAN can give a metal moments that are too large, or that the real one lacks, and can choose the wrong order."], "caution": "Some of these results are doubtful; see the notes after them.", "values": {"sites": {"V": {"Vzz_1e21_V_per_m2": 0.71, "asymmetry": 0.0, "isotope": "51V", "quadrupole_coupling_size_MHz": 0.893, "highest_NQR_line_MHz": 0.191}, "Cr": {"Vzz_1e21_V_per_m2": 0.59, "asymmetry": 0.0, "isotope": "53Cr", "quadrupole_coupling_size_MHz": 2.13, "highest_NQR_line_MHz": 1.07}, "Al": {"Vzz_1e21_V_per_m2": 0.21, "asymmetry": 0.0, "Vzz_axis": "along c (towards a neighbouring V)", "isotope": "27Al", "quadrupole_coupling_size_MHz": 0.753, "highest_NQR_line_MHz": 0.226}}}, "structure": {"cell": {"a": 4.239, "c": 13}, "sites": [["V", "6c", 0, 0, 0.2092], ["Cr", "6c", 0, 0, 0.4076], ["Al", "3a", 0, 0, 0]], "relaxed_in": "r²SCAN", "starting_structure": "a calculated one from the Alexandria database"}, "ground_state": {"method": "r²SCAN", "program": "dft", "energy_above_hull_meV_per_atom": 82, "magnetic_order": "antiferromagnetic"}, "notes_on_the_results": {"notes": ["By Löwdin's projections, Al's p orbital along the axis of Vzz holds 0.90 electrons, and the two across it 0.93 each on average. These counts move charge from anions to cations, so they compare only between sites with like neighbours, and to about 0.03 electron. In our tests an imbalance of under 0.2 electron followed the gradient poorly.", "At V and Cr, a coarser mesh of k-points may change the gradient by up to a quarter, or by 0.04 × 10²¹ V/m² where it is small."]}, "run_times": {"this_property": ["r²SCAN single point with electric field gradients, 2 runs (10 atoms, spin-polarised): 21 s (1,350 k-points) and 43 s (3,200 k-points) on 16 vCPUs (AMD EPYC).", "r²SCAN single point (10 atoms, 722 k-points, spin-polarised): 17 s on 16 vCPUs (AMD EPYC).", "Together these used 22 vCPU-minutes."]}}